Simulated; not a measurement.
{"subject": "A step of wet etching: the Ge–Si bond of Ge(SiH₃)₂F–SiH₃, attacked in water by F⁻, with 3 further water molecules", "context": "The cluster is a free molecule that stands for one site of SiGe, with no lattice to hold it. The etchant is met in ammonium fluoride and buffered HF. Clusters and etchants are crossed systematically, so this needn't be a workable etch, and one step's rate isn't a film's etch rate.", "cluster_smiles": "[F][Ge:1]([SiH3])([SiH3])[SiH3:2]", "etchant_smiles": "[F-:3]", "numbered_atoms": "1 is the centre, 2 leaves it, and 3 or an atom like it attacks. Protons on N, O, S and halogens are free to move, so the names are of the starting forms.", "total_charge": -1, "method": {"search": "A learned potential (OrbMol-v2), with a correction for the solvent that we fitted to DFT, searched at random for the complexes, intermediates and saddles, with protons passing directly or by way of the other molecules. It kept only paths on which the named etchant breaks the named bond, though a water may bind the centre too, and which leave the cluster's other bonds whole. So an attack by another of the molecules, on another bond or on a capping group may be faster. Most of that search ran on a quicker network that we taught to copy the potential, which then refined the lowest. All structures are closed shells, so no path by way of radicals, or of the solid's own electrons and holes, was searched.", "structures_and_vibrations": "B3LYP-D4 in PySCF, in a C-PCM continuum of water with SMD's radii (but at least 2 Å for metals), then converged the lowest candidates, followed each saddle downhill to both its ends by relaxations in short steps, and gave the vibrations, by differences of its forces. Its basis is def2-SVP on H to F, and def2-TZVP on heavier atoms without the main groups' f functions, with diffuse functions on N, chalcogens and halogens. Every structure, vibration and energy here is from DFT or beyond. ", "energies": "Final energies are single points by PySCF, in the def2-TZVPD basis with density fitting, in SMD's continuum of water at 25 °C, with SMD18's radii for Br and I and at least 2 Å for each metal. Elements past Kr have def2's scalar-relativistic core potentials, and there is no other relativity, no spin–orbit coupling and no counterpoise correction. The second continuum is C-PCM, with 1.2 times the van der Waals radii (1.32 Å for H, and at least 2.4 Å for metals) and no surface tensions. The values in a vacuum are on the same structures. There most ions with two or more negative charges don't bind their last electrons, which only the basis holds in. CCSD(T) is a composite estimate of its basis limit in a vacuum, with ωB97M-V's solvation energy added: Hartree–Fock in quadruple zeta, MP2's correlation extrapolated from triple and quadruple zeta (both by PySCF), and Psi4's DLPNO-CCSD(T) less its local MP2 in triple zeta, with its normal cut-offs, but for a tight one on pairs and looser ones on triples. The bases are jun-cc-pV(n+d)Z for H, B to F and Al to Cl, cc-pwCVnZ for the d block, and aug-cc-pwCVnZ less its highest diffuse shell for the heavier p block, with core potentials from Cu on. The d block's outer cores and the heavier p block's d shells are correlated, and other cores are frozen. On 14 small reactions of ours, the local approximation was 0.014 eV (0.6% of their mean size) from canonical CCSD(T) on average, and at most 0.04 eV (3%), and bound every complex a little too weakly.", "charges_and_bond_orders": "Charges, Wiberg's bond orders (both in intrinsic atomic orbitals) and frontier levels are ωB97M-V's in SMD. Atoms are numbered by their lines in that point's own structure, and angles are in degrees.", "free_energies": "A free energy adds to each method's energy the zero-point and thermal terms of a rigid rotor and harmonic oscillator, with Grimme's free-rotor entropy for soft modes, at 1 mol/L. Each state is the lowest arrangement that was found for it, with no symmetry number or entropy of conformers, so values are for one bond. Changes of conformer and of hydrogen bonds, the moves of protons away from an intermediate's centre or within the reactants' and products' complexes, and a metal's uptake of water are all taken to be fast.", "barriers_and_rates": "The barrier is the largest rise in free energy along the path, from the separate reactants, their complex, or any intermediate that is reached before that rise's top. B3LYP-D4, with estimated thermal terms, judges which minima off the path are so reached. But where such a minimum seemed deep enough to raise the barrier, and its way in lay within about 30 kJ/mol of that top, ωB97M-V at 25 °C settles it for all methods. Every method's barrier is along the path that is lowest by ωB97M-V, which needn't be its own lowest. Rates are Eyring's, with no tunnelling or recrossing. The continuum is that of pure water at 25 °C at every temperature, which is a rough stand-in for a hot or concentrated bath, and its own entropy is counted in the energy. Bringing molecules together costs a gas's entropy here, so a barrier from the separate reactants probably grows too fast with temperature, by roughly 15 kJ/mol in 100 K, and these rates give no reliable activation energy."}, "known_errors": "These calculations missed their check against measurements, in every method. On 31 measured rates of molecules in water, ωB97M-V's barriers are 13 kJ/mol (17%) off on average, which is over a hundredfold in rate. It orders 49 of 53 clearly different pairs of molecules' rates rightly, but its differences are about as far off as the measured ones are large. Against 19 etch rates of Si, Ge and their compounds, each taken as one site's barrier, it's 27 kJ/mol (30%) off, and orders only 16 of 21 clear pairs rightly, so it doesn't predict selectivities. Its 22 activation energies are 30 kJ/mol (51%) too low on average. No molecule tested an oxidation, fluoride's attack on Si, or any bond of Si or Ge but Si–O, and nothing tested HfO₂, ZrO₂, a low-k film or any III–V compound but AlN. For bonds of Ge, ωB97M-V rightly makes SiGe slower than Si in TMAH, but with a barrier 40 kJ/mol (46%) too high. That of Ge in H₂O₂ is 57 (83%) too high, which wrongly makes it slower than Si there, though it really etches far faster. In our own tests, three new searches in place of the one, with an earlier and less thorough way of following them up, moved 102 barriers by 4 kJ/mol (6%) on average, 13 of them by over 10, and by at most 26. Converging and vibrating the structures again in a triple-zeta basis on every atom moved 21 smaller cases' barriers by 1.2 kJ/mol (1.4%) on average, and by at most 4. The forces leave out the grid's response. Adding it, on a finer grid, moved 34 structures' free energies by 0.3 kJ/mol on average (0.4% of a typical barrier), and by at most 3.", "separate_reactants": {"about": "The zero of every level is the cluster alone at 1 mol/L, and the etchant together with its waters at 1 mol/L, each in the continuum.", "cluster": {"centre": "Ge2", "centre's_charge": 0.37, "centre's_neighbours": [{"atoms": "Ge2–Si5", "group": "SiH₃, which leaves", "length_ang": 2.404, "bond_order": 0.96, "charge": 0.45}, {"atoms": "Ge2–F1", "group": "F", "length_ang": 1.836, "bond_order": 0.57, "charge": -0.61, "hydrogen_bonds_accepted": 0, "angle_from_the_leaving_atom": 103}, {"atoms": "Ge2–Si3", "group": "SiH₃", "length_ang": 2.404, "bond_order": 0.96, "charge": 0.44, "angle_from_the_leaving_atom": 115}, {"atoms": "Ge2–Si4", "group": "SiH₃", "length_ang": 2.403, "bond_order": 0.96, "charge": 0.45, "angle_from_the_leaving_atom": 116}], "highest_filled_eV": -9.621, "lowest_empty_eV": 0.574}, "etchant_with_its_waters": {"molecules": "F⁻ + 3 H₂O", "highest_filled_eV": -11.043, "imaginary_modes_counted_as_real_per_cm": ["44i"]}}, "mechanism": "direct: no adduct of the new group was found to lie on the path", "lowest_path_found": [{"point": "the reactants' complex", "molecules": "GeSi₃H₉F + F⁻ + 3 H₂O", "free_energy_at_25_C_kJ_per_mol": {"ωB97M-V": 23.1, "PBE0-D3(BJ)": 27.8, "r²SCAN-D4": 24.4, "LC-ωPBE-D3(BJ)": 26.6, "ωB97M-V in C-PCM": 22.8}, "energy_without_thermal_terms_by_ωB97M-V_kJ_per_mol": -39.1, "centre": "Ge2", "centre's_charge": 0.37, "centre's_neighbours": [{"atoms": "Ge2–Si5", "group": "SiH₃, which leaves", "length_ang": 2.399, "bond_order": 0.97, "charge": 0.44}, {"atoms": "Ge2–F1", "group": "F", "length_ang": 1.876, "bond_order": 0.5, "charge": -0.65, "hydrogen_bonds_accepted": 0, "angle_from_the_leaving_atom": 99}, {"atoms": "Ge2–Si3", "group": "SiH₃", "length_ang": 2.395, "bond_order": 0.97, "charge": 0.45, "angle_from_the_leaving_atom": 116}, {"atoms": "Ge2–Si4", "group": "SiH₃", "length_ang": 2.393, "bond_order": 0.97, "charge": 0.45, "angle_from_the_leaving_atom": 118}]}, {"point": "saddle 1", "what": "Between the two ends of its descents, Ge2–F6 forms, Ge2–O8 forms, Ge2–Si5 breaks and H23 moves from O8 to Si5.", "unstable_mode_per_cm": "1067i", "that_mode_mostly_changes": ["O8–H23", "Si5–H23"], "free_energy_at_25_C_kJ_per_mol": {"ωB97M-V": 146.3, "PBE0-D3(BJ)": 151.8, "r²SCAN-D4": 135.9, "LC-ωPBE-D3(BJ)": 163.1, "ωB97M-V in C-PCM": 138.6}, "energy_without_thermal_terms_by_ωB97M-V_kJ_per_mol": 93.4, "centre": "Ge2", "centre's_charge": 0.93, "centre's_neighbours": [{"atoms": "Ge2–Si5", "group": "SiH₃, which leaves", "length_ang": 4.064, "bond_order": 0, "charge": -0.08}, {"atoms": "Ge2–F1", "group": "F", "length_ang": 1.944, "bond_order": 0.42, "charge": -0.69, "hydrogen_bonds_accepted": 0, "angle_from_the_leaving_atom": 141}, {"atoms": "Ge2–Si3", "group": "SiH₃", "length_ang": 2.397, "bond_order": 0.94, "charge": 0.41, "angle_from_the_leaving_atom": 76}, {"atoms": "Ge2–Si4", "group": "SiH₃", "length_ang": 2.395, "bond_order": 0.94, "charge": 0.43, "angle_from_the_leaving_atom": 75}, {"atoms": "Ge2–F6", "group": "F", "length_ang": 1.833, "bond_order": 0.56, "charge": -0.58, "hydrogen_bonds_accepted": 1, "angle_from_the_leaving_atom": 133}, {"atoms": "Ge2–O8", "group": "OH₂", "length_ang": 2.067, "bond_order": 0.41, "charge": -0.8, "hydrogen_bonds_accepted": 0, "angle_from_the_leaving_atom": 48}], "other_changing_bonds": [{"atoms": "Si5–H23", "length_ang": 1.898, "bond_order": 0.49}, {"atoms": "O8–H23", "length_ang": 1.194, "bond_order": 0.44}]}, {"point": "the products' complex", "molecules": "GeSi₂H₇OF₂⁻ + SiH₄ + 2 H₂O", "free_energy_at_25_C_kJ_per_mol": {"ωB97M-V": 2.5, "PBE0-D3(BJ)": 26.4, "r²SCAN-D4": 7.7, "LC-ωPBE-D3(BJ)": 16.4, "ωB97M-V in C-PCM": -1.5}, "energy_without_thermal_terms_by_ωB97M-V_kJ_per_mol": -60.7, "centre": "Ge2", "centre's_charge": 0.94, "centre's_neighbours": [{"atoms": "Ge2–Si5", "group": "SiH₄, which leaves", "length_ang": 4.351, "bond_order": 0, "charge": 0.57}, {"atoms": "Ge2–F1", "group": "F", "length_ang": 1.964, "bond_order": 0.4, "charge": -0.7, "hydrogen_bonds_accepted": 0}, {"atoms": "Ge2–Si3", "group": "SiH₃", "length_ang": 2.398, "bond_order": 0.93, "charge": 0.39}, {"atoms": "Ge2–Si4", "group": "SiH₃", "length_ang": 2.396, "bond_order": 0.93, "charge": 0.4}, {"atoms": "Ge2–F6", "group": "F", "length_ang": 1.976, "bond_order": 0.38, "charge": -0.66, "hydrogen_bonds_accepted": 1}, {"atoms": "Ge2–O7", "group": "OH", "length_ang": 1.85, "bond_order": 0.68, "charge": -0.84, "hydrogen_bonds_accepted": 1}]}], "barrier": {"at_25_C_kJ_per_mol": {"ωB97M-V": 146.3, "PBE0-D3(BJ)": 151.8, "r²SCAN-D4": 135.9, "LC-ωPBE-D3(BJ)": 163.1, "ωB97M-V in C-PCM": 138.6}, "range_over_the_methods_kJ_per_mol": 27.2, "that_range_as_percent_of_ωB97M-V's_barrier": 19, "by_ωB97M-V_it_runs": "from the separate reactants to saddle 1", "its_parts_by_ωB97M-V_kJ_per_mol": {"energy_in_a_vacuum": 16.3, "the_continuum": 77.0, "zero_point_energy": -5.5, "thermal_enthalpy": -1.8, "minus_T_times_entropy": 60.2}, "the_same_rise_by_the_structures'_B3LYP-D4_kJ_per_mol": 161.9}, "rates": [{"celsius": 25, "barrier_by_ωB97M-V_kJ_per_mol": 146.3, "log10_of_the_rate_per_second_with_1_mol_per_L_of_etchant": {"ωB97M-V": -12.8, "PBE0-D3(BJ)": -13.8, "r²SCAN-D4": -11.0, "LC-ωPBE-D3(BJ)": -15.8, "ωB97M-V in C-PCM": -11.5}, "log10_of_the_dilute_rate_constant_from_the_separate_reactants_by_ωB97M-V_L_per_mol_s": -12.8}, {"celsius": 80, "barrier_by_ωB97M-V_kJ_per_mol": 157.0, "log10_of_the_rate_per_second_with_1_mol_per_L_of_etchant": {"ωB97M-V": -10.4, "PBE0-D3(BJ)": -11.2, "r²SCAN-D4": -8.8, "LC-ωPBE-D3(BJ)": -12.8, "ωB97M-V in C-PCM": -9.2}}], "another_path": {"mechanism": "associative: the centre takes a new group, and the bond breaks afterwards", "points": ["the reactants' complex", {"point": "saddle 2", "what": "Between the two ends of its descents, Ge2–F6 forms.", "unstable_mode_per_cm": "43i", "that_mode_mostly_changes": ["Ge2–F6"], "free_energy_at_25_C_kJ_per_mol": {"ωB97M-V": 29.6, "PBE0-D3(BJ)": 38.4, "r²SCAN-D4": 30.0, "LC-ωPBE-D3(BJ)": 35.2, "ωB97M-V in C-PCM": 30.0}, "energy_without_thermal_terms_by_ωB97M-V_kJ_per_mol": -36.9, "centre": "Ge2", "centre's_charge": 0.37, "centre's_neighbours": [{"atoms": "Ge2–Si5", "group": "SiH₃, which leaves", "length_ang": 2.393, "bond_order": 0.97, "charge": 0.45}, {"atoms": "Ge2–F1", "group": "F", "length_ang": 1.853, "bond_order": 0.55, "charge": -0.63, "hydrogen_bonds_accepted": 0, "angle_from_the_leaving_atom": 102}, {"atoms": "Ge2–Si3", "group": "SiH₃", "length_ang": 2.408, "bond_order": 0.96, "charge": 0.44, "angle_from_the_leaving_atom": 115}, {"atoms": "Ge2–Si4", "group": "SiH₃", "length_ang": 2.394, "bond_order": 0.96, "charge": 0.45, "angle_from_the_leaving_atom": 118}, {"atoms": "Ge2–F6", "group": "F", "length_ang": 3.084, "bond_order": 0, "charge": -0.67, "hydrogen_bonds_accepted": 3, "angle_from_the_leaving_atom": 65}]}, {"point": "intermediate 1", "what": "an adduct", "molecules": "GeSi₃H₉F₂⁻ + 3 H₂O", "free_energy_at_25_C_kJ_per_mol": {"ωB97M-V": 12.9, "PBE0-D3(BJ)": 21.0, "r²SCAN-D4": 12.9, "LC-ωPBE-D3(BJ)": 20.6, "ωB97M-V in C-PCM": 9.9}, "energy_without_thermal_terms_by_ωB97M-V_kJ_per_mol": -56.6, "centre": "Ge2", "centre's_charge": 0.4, "centre's_neighbours": [{"atoms": "Ge2–Si5", "group": "SiH₃, which leaves", "length_ang": 2.389, "bond_order": 0.97, "charge": 0.44}, {"atoms": "Ge2–F1", "group": "F", "length_ang": 1.906, "bond_order": 0.46, "charge": -0.67, "hydrogen_bonds_accepted": 0, "angle_from_the_leaving_atom": 99}, {"atoms": "Ge2–Si3", "group": "SiH₃", "length_ang": 2.389, "bond_order": 0.97, "charge": 0.44, "angle_from_the_leaving_atom": 118}, {"atoms": "Ge2–Si4", "group": "SiH₃", "length_ang": 2.389, "bond_order": 0.97, "charge": 0.44, "angle_from_the_leaving_atom": 117}, {"atoms": "Ge2–F6", "group": "F", "length_ang": 2.305, "bond_order": 0.18, "charge": -0.66, "hydrogen_bonds_accepted": 2, "angle_from_the_leaving_atom": 82}]}, {"point": "held point 1", "what": "No lower saddle was found for this part, in which Ge2–O7 forms and Ge2–Si5 breaks. In its place this is the structure relaxed with Ge2–Si5 held apart, from which DFT falls to the bonded side when it's let go.", "force_left_on_that_bond_eV_per_ang": 0.1, "free_energy_at_25_C_kJ_per_mol": {"ωB97M-V": 134.6, "PBE0-D3(BJ)": 143.8, "r²SCAN-D4": 137.7, "LC-ωPBE-D3(BJ)": 157.0, "ωB97M-V in C-PCM": 130.8}, "energy_without_thermal_terms_by_ωB97M-V_kJ_per_mol": 71.3, "note": "By ωB97M-V, with the thermal terms, it lies under a neighbouring minimum, and so is no barrier from that side.", "centre": "Ge2", "centre's_charge": 0.91, "centre's_neighbours": [{"atoms": "Ge2–Si5", "group": "SiH₃, which leaves", "length_ang": 3.907, "bond_order": 0.04, "charge": -0.27}, {"atoms": "Ge2–F1", "group": "F", "length_ang": 1.884, "bond_order": 0.48, "charge": -0.61, "hydrogen_bonds_accepted": 1, "angle_from_the_leaving_atom": 97}, {"atoms": "Ge2–Si3", "group": "SiH₃", "length_ang": 2.395, "bond_order": 0.94, "charge": 0.44, "angle_from_the_leaving_atom": 70}, {"atoms": "Ge2–Si4", "group": "SiH₃", "length_ang": 2.395, "bond_order": 0.94, "charge": 0.43, "angle_from_the_leaving_atom": 68}, {"atoms": "Ge2–F6", "group": "F", "length_ang": 1.813, "bond_order": 0.59, "charge": -0.6, "hydrogen_bonds_accepted": 0, "angle_from_the_leaving_atom": 172}, {"atoms": "Ge2–O7", "group": "OH₂", "length_ang": 2.445, "bond_order": 0.19, "charge": -0.76, "hydrogen_bonds_accepted": 0, "angle_from_the_leaving_atom": 93}], "other_imaginary_modes_counted_as_real_per_cm": ["10i"]}, {"point": "intermediate 2", "what": "an intermediate with the bond broken and a new group on the centre", "molecules": "GeSi₂H₈OF₂ + SiH₃⁻ + 2 H₂O", "free_energy_at_25_C_kJ_per_mol": {"ωB97M-V": 142.7, "PBE0-D3(BJ)": 152.4, "r²SCAN-D4": 145.4, "LC-ωPBE-D3(BJ)": 165.5, "ωB97M-V in C-PCM": 134.7}, "energy_without_thermal_terms_by_ωB97M-V_kJ_per_mol": 74.3, "centre": "Ge2", "centre's_charge": 0.9, "centre's_neighbours": [{"atoms": "Ge2–Si5", "group": "SiH₃, which leaves", "length_ang": 3.781, "bond_order": 0.05, "charge": -0.3}, {"atoms": "Ge2–F1", "group": "F", "length_ang": 1.832, "bond_order": 0.56, "charge": -0.58, "hydrogen_bonds_accepted": 1, "angle_from_the_leaving_atom": 143}, {"atoms": "Ge2–Si3", "group": "SiH₃", "length_ang": 2.394, "bond_order": 0.94, "charge": 0.42, "angle_from_the_leaving_atom": 69}, {"atoms": "Ge2–Si4", "group": "SiH₃", "length_ang": 2.392, "bond_order": 0.94, "charge": 0.44, "angle_from_the_leaving_atom": 72}, {"atoms": "Ge2–F6", "group": "F", "length_ang": 1.884, "bond_order": 0.49, "charge": -0.65, "hydrogen_bonds_accepted": 0, "angle_from_the_leaving_atom": 126}, {"atoms": "Ge2–O9", "group": "OH₂", "length_ang": 2.345, "bond_order": 0.23, "charge": -0.76, "hydrogen_bonds_accepted": 0, "angle_from_the_leaving_atom": 62}]}, {"point": "saddle 3", "what": "Between the two ends of its descents, H23 moves from O8 to Si5.", "unstable_mode_per_cm": "1093i", "that_mode_mostly_changes": ["O8–H23", "Si5–H23"], "free_energy_at_25_C_kJ_per_mol": {"ωB97M-V": 148.8, "PBE0-D3(BJ)": 154.6, "r²SCAN-D4": 138.5, "LC-ωPBE-D3(BJ)": 165.8, "ωB97M-V in C-PCM": 140.4}, "energy_without_thermal_terms_by_ωB97M-V_kJ_per_mol": 95.1, "centre": "Ge2", "centre's_charge": 0.93, "centre's_neighbours": [{"atoms": "Ge2–Si5", "group": "SiH₃, which leaves", "length_ang": 4.036, "bond_order": 0, "charge": -0.07}, {"atoms": "Ge2–F1", "group": "F", "length_ang": 1.833, "bond_order": 0.56, "charge": -0.58, "hydrogen_bonds_accepted": 1, "angle_from_the_leaving_atom": 134}, {"atoms": "Ge2–Si3", "group": "SiH₃", "length_ang": 2.394, "bond_order": 0.94, "charge": 0.43, "angle_from_the_leaving_atom": 75}, {"atoms": "Ge2–Si4", "group": "SiH₃", "length_ang": 2.397, "bond_order": 0.94, "charge": 0.41, "angle_from_the_leaving_atom": 76}, {"atoms": "Ge2–F6", "group": "F", "length_ang": 1.945, "bond_order": 0.42, "charge": -0.69, "hydrogen_bonds_accepted": 0, "angle_from_the_leaving_atom": 140}, {"atoms": "Ge2–O8", "group": "OH₂", "length_ang": 2.067, "bond_order": 0.41, "charge": -0.8, "hydrogen_bonds_accepted": 0, "angle_from_the_leaving_atom": 49}], "other_changing_bonds": [{"atoms": "Si5–H23", "length_ang": 1.894, "bond_order": 0.49}, {"atoms": "O8–H23", "length_ang": 1.198, "bond_order": 0.43}]}, "the products' complex"], "barrier_at_25_C_kJ_per_mol": {"ωB97M-V": 148.8, "PBE0-D3(BJ)": 154.6, "r²SCAN-D4": 145.4, "LC-ωPBE-D3(BJ)": 165.8, "ωB97M-V in C-PCM": 140.4}}, "net_reaction": {"about": "That bond's reaction with the neutral reagent, between separate molecules in the continuum with no explicit water, each at 1 mol/L but for water, which is pure. Against eight measured equilibria, ωB97M-V's net reactions are 28 kJ/mol (109%) too favourable for the four in which HF replaces a borate's OH, and 6 (47%) off on average for the rest. Against the NBS tables (Wagman et al., J. Phys. Chem. Ref. Data 11, Suppl. 2, 1982), ωB97M-V in SMD hydrates a lone HF 14 kJ/mol (43%) too weakly, and a water 4 kJ/mol (16%) too strongly, which by itself makes the side with HF too high.", "smiles": "F + [F][Ge]([SiH3])([SiH3])[SiH3] >> [F][Ge]([F])([SiH3])[SiH3] + [SiH4]", "free_energy_at_25_C_kJ_per_mol": {"ωB97M-V": -53.7, "PBE0-D3(BJ)": -34.8, "r²SCAN-D4": -50.8, "LC-ωPBE-D3(BJ)": -41.9, "CCSD(T)": -42.5, "ωB97M-V in C-PCM": -52.2}, "energy_without_thermal_terms_by_ωB97M-V_kJ_per_mol": -44.2}, "other_saddles_or_held_points": {"about": "These are the structures' own B3LYP-D4 energies, with no thermal terms, above the reactants' complex. None is on the paths above.", "list": [{"between": ["the reactants' complex", "an adduct"], "is_a_saddle": true, "energy_kJ_per_mol": 36.7, "changing_bonds_ang": ["Ge–O 2.16", "F–H 1.17", "O–H 1.31", "O–H 1.12", "O–H 1.18"]}, {"between": ["the products' complex", "an intermediate with the bond broken and a new group on the centre"], "is_a_saddle": true, "energy_kJ_per_mol": 140.8, "changing_bonds_ang": ["Ge–O 2.23", "Si–H 1.92", "O–H 1.17"]}, {"between": ["the reactants' complex", "an intermediate with the bond broken and a new group on the centre"], "is_a_saddle": false, "energy_kJ_per_mol": 146.1, "changing_bonds_ang": ["Ge–Si 4.71"]}]}, "starts_in_the_search": 8530, "series": ["Ge–SiH₃, with F or SiH₃ on the centre, in which what changes is the number of SiH₃ groups on the centre", "MF with three M′H₃ groups, one of which leaves, in which what changes is the elements M and M′", "Ge(SiH₃)₂F–SiH₃ with each etchant"], "structures_ang": {"the separate cluster": ["F 1.434 1.376 1.037", "Ge 0.258 0.251 0.186", "Si -0.240 -1.398 1.863", "Si 1.549 -0.556 -1.673", "Si -1.567 1.710 -0.377", "H -0.883 -0.749 3.033", "H 1.014 -2.068 2.290", "H -1.166 -2.399 1.275", "H 2.745 -1.278 -1.171", "H 0.705 -1.481 -2.471", "H 1.975 0.588 -2.517", "H -1.080 2.810 -1.246", "H -2.149 2.275 0.866", "H -2.597 0.920 -1.098"], "the reactants' complex": ["F 0.780 3.402 -0.039", "Ge 0.825 1.531 -0.175", "Si 3.173 1.114 0.052", "Si -0.121 1.233 -2.353", "Si -0.532 0.984 1.727", "F -1.237 -2.299 -0.037", "O -1.364 -3.026 2.454", "O 0.954 -1.074 -0.396", "O -3.461 -1.160 -0.739", "H 3.915 2.401 0.111", "H 3.667 0.330 -1.108", "H 3.441 0.352 1.299", "H -1.386 0.461 -2.266", "H -0.410 2.555 -2.969", "H 0.831 0.498 -3.225", "H -0.498 2.134 2.669", "H -1.939 0.741 1.324", "H -0.006 -0.218 2.419", "H -0.947 -2.307 2.952", "H -1.310 -2.733 1.502", "H 0.084 -1.572 -0.285", "H 1.342 -1.406 -1.219", "H -2.594 -1.581 -0.480", "H -3.207 -0.358 -1.218"], "saddle 1": ["F 2.895 1.093 0.445", "Ge 1.181 0.462 -0.219", "Si 0.410 0.284 2.044", "Si 1.152 2.273 -1.786", "Si -2.716 1.592 -0.444", "F 2.086 -1.022 -0.802", "O -1.058 -2.806 0.218", "O -0.472 -0.427 -1.086", "O 1.610 -3.264 0.696", "H 0.487 1.633 2.659", "H -0.985 -0.213 2.125", "H 1.311 -0.638 2.783", "H 2.412 2.227 -2.571", "H -0.010 2.209 -2.704", "H 1.106 3.542 -1.017", "H -3.448 2.350 -1.533", "H -3.883 1.160 0.420", "H -2.191 2.752 0.381", "H -0.134 -3.056 0.462", "H -1.498 -2.612 1.060", "H -0.722 -1.275 -0.639", "H 1.902 -2.517 0.132", "H -1.389 0.309 -0.884", "H 1.953 -4.059 0.260"], "the products' complex": ["F -2.152 -1.099 -1.416", "Ge -0.799 -0.661 -0.059", "Si 0.596 0.347 -1.729", "Si -2.475 0.320 1.345", "Si -0.124 3.578 0.650", "F 0.573 -0.463 1.348", "O -0.564 -2.483 0.151", "O 3.034 -1.337 0.694", "O 1.821 -3.423 -0.776", "H 1.288 -0.725 -2.493", "H -0.236 1.137 -2.672", "H 1.617 1.245 -1.131", "H -3.460 1.077 0.531", "H -3.192 -0.768 2.063", "H -1.881 1.239 2.350", "H -0.940 2.660 -0.182", "H -1.026 4.403 1.491", "H 0.675 4.458 -0.237", "H -1.245 -2.922 -0.385", "H 0.780 2.785 1.515", "H 2.175 -0.962 0.991", "H 2.753 -2.100 0.143", "H 0.935 -3.099 -0.470", "H 1.847 -3.210 -1.721"], "saddle 2": ["F -1.377 -2.885 -1.546", "Ge -0.380 -1.607 -0.649", "Si 1.557 -2.892 -0.021", "Si -0.013 0.014 -2.371", "Si -1.852 -1.029 1.148", "F -0.181 1.327 0.279", "O 0.759 3.486 -0.862", "O -1.412 2.728 2.107", "O 1.918 0.099 1.141", "H 2.803 -2.294 -0.561", "H 1.398 -4.249 -0.613", "H 1.663 -3.036 1.451", "H 0.073 -0.732 -3.659", "H -1.137 0.974 -2.479", "H 1.272 0.722 -2.171", "H -2.835 0.004 0.742", "H -1.090 -0.582 2.338", "H -2.604 -2.261 1.519", "H 0.399 2.666 -0.429", "H 0.607 4.191 -0.216", "H -0.971 2.163 1.415", "H 1.129 0.615 0.815", "H -2.311 2.377 2.177", "H 2.584 0.200 0.447"], "intermediate 1": ["F 1.691 -2.396 -2.140", "Ge 0.719 -1.362 -0.869", "Si 1.204 0.816 -1.721", "Si -1.464 -2.249 -1.264", "Si 1.836 -2.073 1.120", "F -0.457 -0.093 0.655", "O -0.991 3.610 1.118", "O 0.710 1.648 2.214", "O -2.399 1.487 -0.099", "H -0.053 1.492 -2.135", "H 1.866 1.643 -0.680", "H 2.104 0.743 -2.904", "H -1.420 -3.374 -2.237", "H -2.356 -1.195 -1.813", "H -2.053 -2.750 0.005", "H 2.576 -0.941 1.734", "H 0.848 -2.581 2.107", "H 2.808 -3.161 0.828", "H -1.558 2.969 0.634", "H -0.345 3.024 1.571", "H 0.480 1.419 3.127", "H 0.287 0.941 1.656", "H -2.352 1.534 -1.065", "H -1.681 0.849 0.157"], "held point 1": ["F 2.507 -0.501 -1.033", "Ge 0.848 -1.211 -0.493", "Si 1.123 -0.841 1.857", "Si -0.458 -0.286 -2.275", "Si -0.824 2.162 0.551", "F 1.385 -2.882 -0.944", "O -1.101 -2.516 0.198", "O 3.036 2.175 -0.801", "O -2.785 -0.550 0.918", "H 1.756 0.483 2.058", "H 2.051 -1.900 2.343", "H -0.159 -0.940 2.585", "H -0.025 1.110 -2.512", "H -1.907 -0.365 -1.994", "H -0.146 -1.100 -3.483", "H -0.924 2.899 1.884", "H 0.556 2.687 0.164", "H -1.630 3.153 -0.284", "H -1.482 -3.051 -0.515", "H -1.811 -1.872 0.468", "H 2.892 1.212 -0.900", "H 2.184 2.493 -0.451", "H -2.959 -0.554 1.872", "H -2.128 0.195 0.787"], "intermediate 2": ["F 0.665 1.868 1.389", "Ge 1.160 0.522 0.249", "Si 0.039 0.714 -1.858", "Si 2.445 -1.132 1.404", "Si 0.158 -2.887 -1.044", "F 2.663 1.514 -0.306", "O -1.555 3.300 0.634", "O -2.981 0.953 0.642", "O -0.734 -0.498 1.182", "H 0.801 -0.082 -2.849", "H -1.371 0.276 -1.800", "H 0.097 2.149 -2.250", "H 1.608 -2.057 2.198", "H 3.374 -0.401 2.309", "H 3.243 -1.874 0.399", "H -0.779 -3.171 -2.216", "H 1.464 -2.948 -1.828", "H 0.207 -4.307 -0.484", "H -0.704 2.901 0.910", "H -1.388 3.653 -0.254", "H -2.557 1.846 0.617", "H -3.585 0.981 1.399", "H -1.584 -0.029 0.973", "H -0.686 -1.294 0.582"], "saddle 3": ["F -0.323 0.019 -2.392", "Ge -0.863 0.588 -0.735", "Si -0.770 2.963 -0.449", "Si -1.703 -1.177 0.652", "Si 1.038 1.150 2.780", "F -2.636 0.778 -1.510", "O 0.180 -2.672 -2.529", "O 1.122 0.363 -0.204", "O 1.881 -2.303 -0.400", "H -1.001 3.596 -1.773", "H 0.530 3.419 0.099", "H -1.862 3.359 0.475", "H -2.288 -2.229 -0.219", "H -2.773 -0.609 1.511", "H -0.649 -1.769 1.509", "H -0.355 1.595 3.183", "H 1.305 0.109 3.847", "H 1.854 2.308 3.315", "H -0.034 -1.720 -2.613", "H 0.604 -2.910 -3.368", "H 1.432 -0.576 -0.255", "H 1.337 -2.534 -1.192", "H 1.174 0.651 0.958", "H 2.801 -2.397 -0.690"]}, "run_times": ["search by a learned potential (OrbMol-v2) plus a model of solvation (24 atoms): 535 s on 32 vCPUs (Intel Xeon).", "convergence of saddles, with the descents to their ends, by B3LYP-D4 in C-PCM water, in PySCF, 8 runs (24 atoms): 61 to 1,428 s each on 8 vCPUs (AMD EPYC, Intel Xeon).", "relaxation of the lowest candidates by B3LYP-D4 in C-PCM water, in PySCF, 4 runs (24 atoms): 368 to 1,574 s each on 8 vCPUs (AMD EPYC, Intel Xeon).", "vibrations by B3LYP-D4 in C-PCM water, in PySCF, 9 runs (14 to 24 atoms): 138 to 896 s each on 16 vCPUs (AMD EPYC).", "def2-TZVPD single points in PySCF, in four functionals in SMD water, and in ωB97M-V also in C-PCM and a vacuum, 15 runs (2 to 24 atoms): 11 to 1,016 s each on 4 vCPUs (AMD EPYC, Intel Xeon).", "search by a learned potential (OrbMol-v2) plus a model of solvation, 3 runs (10 to 14 atoms): 32 to 170 s each on 16 vCPUs (AMD EPYC, Intel Xeon).", "relaxation of the lowest candidates by B3LYP-D4 in C-PCM water, in PySCF, 5 runs (2 to 14 atoms): 12 to 149 s each on 4 vCPUs (AMD EPYC, Intel Xeon).", "vibrations by B3LYP-D4 in C-PCM water, in PySCF, 4 runs (2 to 11 atoms): 7 to 208 s each on 4 vCPUs (AMD EPYC, Intel Xeon).", "search by a learned potential (OrbMol-v2) plus a model of solvation, 2 runs (2 to 5 atoms): 11 to 16 s each on 4 vCPUs (AMD EPYC)."]}